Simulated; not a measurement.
{"formula": "Cd2Ge2AsP3", "space_group": "C2", "property": "infrared spectrum", "method": {"name": "r²SCAN, from the harmonic vibrations at Γ and the Born charges", "program": "dft", "known_error": "In our tests of r²SCAN on 200 measured infrared and Raman lines of 41 crystals, half of the frequencies were within 1.6% and nine in ten within 7%, soft ones worst, but no intensity was compared with a measurement."}, "notes": ["By symmetry, the optical modes are 10A + 11B, seen in both Raman and infrared spectra.", "The lines are at their harmonic, transverse frequencies. Stability away from Γ wasn't calculated. Only some are described one by one, mostly the strongest. Intensities are areas, averaged over directions and for a mole of the formula as it's written. A relative one has the largest as 100. Brackets give the direction of the field that is absorbed. Only the main shares of the kinetic energy are given. A line with no motion named may still stretch bonds."], "values": {"infrared_active_lines": 21, "strongest_line_cm-1": 339, "its_intensity_km_per_mol": 459, "total_intensity_km_per_mol": 2175, "highest_polar_longitudinal_frequency_cm-1": 385, "lines": [{"frequency_cm-1": 59, "symmetry": "B (⊥ b)", "relative_intensity": 0, "raman_active": true, "kinetic_energy": "Cd 72%"}, {"frequency_cm-1": 198, "symmetry": "B (⊥ b)", "relative_intensity": 16, "raman_active": true, "kinetic_energy": "As 75%, Cd 22%"}, {"frequency_cm-1": 277, "symmetry": "A (∥ b)", "relative_intensity": 34, "raman_active": true, "kinetic_energy": "P 86%"}, {"frequency_cm-1": 285, "symmetry": "B (⊥ b)", "relative_intensity": 75, "raman_active": true, "kinetic_energy": "P 86%"}, {"frequency_cm-1": 293, "symmetry": "B (⊥ b)", "relative_intensity": 23, "raman_active": true, "kinetic_energy": "P 92%"}, {"frequency_cm-1": 322, "symmetry": "A (∥ b)", "relative_intensity": 27, "raman_active": true, "kinetic_energy": "P 84%"}, {"frequency_cm-1": 339, "symmetry": "B (⊥ b)", "relative_intensity": 100, "raman_active": true, "kinetic_energy": "P 70%, Ge 28%", "motion": "stretches Ge–P"}, {"frequency_cm-1": 355, "symmetry": "A (∥ b)", "relative_intensity": 38, "raman_active": true, "kinetic_energy": "P 82%, Ge 16%", "motion": "stretches Ge–P"}, {"frequency_cm-1": 362, "symmetry": "A (∥ b)", "relative_intensity": 52, "raman_active": true, "kinetic_energy": "P 78%, Ge 22%", "motion": "stretches Ge–P"}, {"frequency_cm-1": 374, "symmetry": "B (⊥ b)", "relative_intensity": 64, "raman_active": true, "kinetic_energy": "P 79%, Ge 21%", "motion": "stretches Ge–P"}], "all_absorbing_lines_cm-1": [59, 61, 82, 84, 110, 117, 167, 175, 198, 214, 243, 254, 277, 285, 293, 322, 339, 351, 355, 362, 374], "their_relative_intensities": [0, 0, 0, 1, 2, 3, 9, 7, 16, 0, 3, 12, 34, 75, 23, 27, 100, 7, 38, 52, 64]}, "structure": {"cell": {"a": 12.36, "b": 5.795, "c": 5.834, "beta": 117.7}, "sites": [["Cd", "4c", 0.1293, 0, 0.871], ["Ge", "4c", 0.1265, 0.4873, 0.3812], ["As", "2a", 0, 0.7148, 0], ["P", "2b", 0, 0.2734, 0.5], ["P", "4c", 0.2496, 0.2396, 0.2847]], "relaxed_in": "r²SCAN", "starting_structure": "a calculated one from the Open Quantum Materials Database"}, "ground_state": {"method": "r²SCAN", "program": "dft", "energy_above_hull_meV_per_atom": 3, "magnetic_order": "none"}, "notes_on_the_results": {"notes": ["The Born charges, as means over directions and each element's atoms, are 2.06 for Cd, 2.21 for Ge, −1.82 for As and −2.24 for P.", "The remaining notes are on the crystal's structure and ground state.", "At its size, the gap in r²SCAN is typically 20 to 40% too narrow, by our tests, and can be under half the real one."]}, "run_times": {"this_property": ["r²SCAN DFPT Γ-point phonons, permittivity and Born charges with their ground state (8 atoms, 128 k-points, 840-point k-mesh for the field's response in a reduced basis): 15 min on 16 vCPUs (Intel Xeon)."]}}